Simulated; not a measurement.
{"formula": "C16H20CaO12P2", "space_group": "P-1", "property": "electric field gradients and quadrupole couplings", "method": {"name": "r²SCAN+rVV10", "program": "dft", "known_error": "In our tests on 74 crystals, 83 quadrupole couplings of various elements lay typically 10% from the measured ones, and within 25% four times in five, though small ones can be far off."}, "notes": ["The gradients are for atoms at rest. Vzz is the tensor's principal value of largest size. A coupling is the size of eQVzz/h, for the isotope's tabulated quadrupole moment Q (Stone, IAEA, INDC(NDS)-0833, 2021). A site's number counts its element's sites in the structure's order.", "Our tests had no ²H. Where water or a CH₃, NH₃ or NH₄ group turns, a measured coupling is an average, and can be far smaller.", "The remaining notes are on the crystal's structure and ground state.", "The gap in r²SCAN+rVV10 is typically 20 to 30% too narrow, by our tests."], "caution": "Some of these results are doubtful; see the notes after them.", "values": {"sites": {"Ca": {"Vzz_1e21_V_per_m2": -1.07, "asymmetry": 0.83, "isotope": "43Ca", "quadrupole_coupling_size_MHz": 1.06, "highest_NQR_line_MHz": 0.21}, "H1": {"Vzz_1e21_V_per_m2": 2.72, "asymmetry": 0.04, "isotope": "2H", "quadrupole_coupling_size_MHz": 0.188, "highest_NQR_line_MHz": 0.143}, "H2": {"Vzz_1e21_V_per_m2": 2.77, "asymmetry": 0.07, "isotope": "2H", "quadrupole_coupling_size_MHz": 0.192, "highest_NQR_line_MHz": 0.147}, "H3": {"Vzz_1e21_V_per_m2": 2.21, "asymmetry": 0.17, "isotope": "2H", "quadrupole_coupling_size_MHz": 0.152, "highest_NQR_line_MHz": 0.121}, "H4": {"Vzz_1e21_V_per_m2": 2.82, "asymmetry": 0.06, "isotope": "2H", "quadrupole_coupling_size_MHz": 0.195, "highest_NQR_line_MHz": 0.149}, "H5": {"Vzz_1e21_V_per_m2": 2.72, "asymmetry": 0.03, "isotope": "2H", "quadrupole_coupling_size_MHz": 0.188, "highest_NQR_line_MHz": 0.142}, "H6": {"Vzz_1e21_V_per_m2": 3.67, "asymmetry": 0.13, "isotope": "2H", "quadrupole_coupling_size_MHz": 0.253, "highest_NQR_line_MHz": 0.198}, "H7": {"Vzz_1e21_V_per_m2": 2.59, "asymmetry": 0.1, "isotope": "2H", "quadrupole_coupling_size_MHz": 0.179, "highest_NQR_line_MHz": 0.139}, "H8": {"Vzz_1e21_V_per_m2": 3.4, "asymmetry": 0.14, "isotope": "2H", "quadrupole_coupling_size_MHz": 0.235, "highest_NQR_line_MHz": 0.185}, "H9": {"Vzz_1e21_V_per_m2": 2.84, "asymmetry": 0.05, "isotope": "2H", "quadrupole_coupling_size_MHz": 0.196, "highest_NQR_line_MHz": 0.15}, "H10": {"Vzz_1e21_V_per_m2": 2.88, "asymmetry": 0.05, "isotope": "2H", "quadrupole_coupling_size_MHz": 0.199, "highest_NQR_line_MHz": 0.152}, "C1": {"Vzz_1e21_V_per_m2": 3.21, "asymmetry": 0.12}, "C2": {"Vzz_1e21_V_per_m2": -0.54, "asymmetry": 0.79}, "C3": {"Vzz_1e21_V_per_m2": 3.07, "asymmetry": 0.06}, "C4": {"Vzz_1e21_V_per_m2": 3.72, "asymmetry": 0.82}, "C5": {"Vzz_1e21_V_per_m2": 2.47, "asymmetry": 0.67}, "C6": {"Vzz_1e21_V_per_m2": 3.46, "asymmetry": 0.13}, "C7": {"Vzz_1e21_V_per_m2": 3.04, "asymmetry": 0.06}, "C8": {"Vzz_1e21_V_per_m2": 2.11, "asymmetry": 0.76}, "P": {"Vzz_1e21_V_per_m2": 5.06, "asymmetry": 0.39}, "O1": {"Vzz_1e21_V_per_m2": -12.8, "asymmetry": 0.41, "Vzz_axis": "at 86° to its shortest bond (to C)", "isotope": "17O", "quadrupole_coupling_size_MHz": 7.93, "highest_NQR_line_MHz": 2.31}, "O2": {"Vzz_1e21_V_per_m2": 7.95, "asymmetry": 0.39, "Vzz_axis": "towards a neighbouring P", "isotope": "17O", "quadrupole_coupling_size_MHz": 4.92, "highest_NQR_line_MHz": 1.44}, "O3": {"Vzz_1e21_V_per_m2": 12.5, "asymmetry": 0.14, "Vzz_axis": "at 46° to the line to its nearest atom, an H", "isotope": "17O", "quadrupole_coupling_size_MHz": 7.72, "highest_NQR_line_MHz": 2.31}, "O4": {"Vzz_1e21_V_per_m2": 7.75, "asymmetry": 0.11, "Vzz_axis": "towards a neighbouring P", "isotope": "17O", "quadrupole_coupling_size_MHz": 4.8, "highest_NQR_line_MHz": 1.44}, "O5": {"Vzz_1e21_V_per_m2": -13.2, "asymmetry": 0.83, "Vzz_axis": "at 87° to the line to its nearest atom, an H", "isotope": "17O", "quadrupole_coupling_size_MHz": 8.17, "highest_NQR_line_MHz": 2.22}, "O6": {"Vzz_1e21_V_per_m2": 11.0, "asymmetry": 0.94, "Vzz_axis": "at 33° to the line to its nearest atom, an H", "isotope": "17O", "quadrupole_coupling_size_MHz": 6.8, "highest_NQR_line_MHz": 1.81}}}, "structure": {"cell": {"a": 5.152, "b": 5.74, "c": 16.487, "alpha": 92.56, "beta": 92.31, "gamma": 93.52}, "sites": [["Ca", "1a", 0, 0, 0], ["H", "2i", -0.0399, 0.4024, 0.8047], ["H", "2i", -0.0272, 0.8202, 0.7617], ["H", "2i", 0.0684, 0.3294, 0.5222], ["H", "2i", 0.1002, 0.0762, 0.6509], ["H", "2i", 0.2331, 0.2357, 0.7906], ["H", "2i", 0.3395, 0.8112, 0.1148], ["H", "2i", 0.3009, 0.4465, 0.0546], ["H", "2i", 0.4698, 0.0609, 0.1069], ["H", "2i", 0.4477, 0.6481, 0.3074], ["H", "2i", 0.4585, 0.975, 0.5635], ["C", "2i", 0.13, 0.7755, 0.723], ["C", "2i", 0.1719, 0.4132, 0.8012], ["C", "2i", 0.2026, 0.9199, 0.6613], ["C", "2i", 0.2662, 0.4153, 0.4307], ["C", "2i", 0.2554, 0.5699, 0.7353], ["C", "2i", 0.4022, 0.8622, 0.6114], ["C", "2i", 0.4544, 0.5121, 0.6853], ["C", "2i", 0.4726, 0.3432, 0.3769], ["P", "2i", 0.2981, 0.5153, 0.9004], ["O", "2i", 0.1552, 0.5976, 0.4218], ["O", "2i", 0.2031, 0.3469, 0.963], ["O", "2i", 0.2147, 0.2719, 0.4886], ["O", "2i", 0.2471, 0.7678, 0.9189], ["O", "2i", 0.3009, 0.9746, 0.1112], ["O", "2i", 0.3946, 0.5039, 0.1071]], "relaxed_in": "r²SCAN+rVV10", "starting_structure": "a measured one from the Crystallography Open Database"}, "ground_state": {"method": "r²SCAN+rVV10", "program": "dft", "energy_above_hull_meV_per_atom": 120, "magnetic_order": "none"}, "notes_on_the_results": {"notes": ["By Löwdin's projections, O1's p orbital along the axis of Vzz holds 1.80 electrons, and the two across it 1.50 each on average; O3's p orbital along the axis of Vzz holds 1.37 electrons, and the two across it 1.73 each on average; O5's p orbital along the axis of Vzz holds 1.93 electrons, and the two across it 1.57 each on average. These counts move charge from anions to cations, so they compare only between sites with like neighbours, and to about 0.03 electron. In our tests such counts followed large changes of a gradient, but not always those of about 10%.", "Where the asymmetry is near 1, Vzz's sign and axis say little."]}, "run_times": {"this_property": ["r²SCAN+rVV10 single point with electric field gradients (51 atoms, 98 k-points): 23 s on 16 vCPUs (AMD EPYC).", "r²SCAN+rVV10 single point (51 atoms, 98 k-points): 36 s on 16 vCPUs (AMD EPYC).", "Together these used 16 vCPU-minutes."]}}